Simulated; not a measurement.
{"material": "amorphous Hf₀.₆Zr₀.₄O₂ on GaAs", "family": "amorphous insulators on silicon, germanium and other cubic channels", "design": {"channel": "GaAs", "host": "Hf", "guest": "Zr", "share": 0.4, "nitrogen": 0}, "what": "band alignment of amorphous Hf₀.₆Zr₀.₄O₂ and GaAs(001), as the mean of 10 stacks", "method": "A stack is periodic, with two abrupt interfaces on GaAs(001), and has no native oxide, interlayer, hydrogen or fixed charge. Both of the channel's faces end in Ga. The insulator has just enough extra anions to take the electrons of the faces' cut bonds. The insulator was melted and quenched between the faces by the learned potential PET-MAD, with every mass set to 25 u, under restraints that keep the channel whole, its back bonds free of anions, the anions apart and the film unpolarised. Then r²SCAN relaxed it for up to about eight steps at one k-point, with the channel's inner planes held, and lined up the two sides by the potentials at their atoms. The insulator's edges are medians over 6 cells of the glass alone, which PET-MAD quenched and r²SCAN relaxed. They are from PBE0 with 1/ε∞ of exact exchange, in one snapshot of PET-MAD's zero-point and 300 K vibrations. The channel's edges are HSE06's at r²SCAN's lattice, with the valence edge raised as spin–orbit coupling raises r²SCAN's. The code is our DFT code, but for the channel's lattice and spin–orbit shift and the glass's ε∞, which are VASP's. The optical permittivity is from r²SCAN in VASP.", "check_against_measurements": {"summary": "This method failed its check, against internal photoemission from one group on 12 channels and photoemission from seven groups on silicon. Between channels, a change in the insulator's conduction edge over the channel's valence edge was 0.68 eV off (root mean square), where 0.5 was allowed and predicting no change gives 0.70. A change of insulator was 0.69 eV off for electrons, against 0.64, and 0.87 for holes, against 0.92. Without silica, both were about twice as far off as predicting no change. Against internal photoemission, the conduction edges of insulators other than silica lay 0.5 eV too low on silicon, on average, and 0.5 eV too high on germanium. Barriers for holes were 0.7 eV too high on average, and Al₂O₃'s and HfO₂'s on silicon 0.9 to 2.3 eV too high. Nine of the alloy channels weren't compared, SiGe among them. The channel's gap, which the barrier for electrons subtracts, is unchecked, as are the density, the permittivity and the bonds.", "properties": {}}, "caveats": ["The potential feels no long-range field, and it sets where the ions near the interface end up, and so the interface's dipole. Melting eight pairs again in r²SCAN moved their mean barriers by up to 0.7 eV, and the standard errors leave that out.", "A stack has a gap if r²SCAN gives it over 0.3 eV at its one k-point. The others are averaged in, and the mean is unsound if they are the majority.", "By our own rule, a cell is partly crystallised if its cations' strongest Bragg peak is over half a perfect crystal's. Glassy ones have 0.15 to 0.4 of it, and some lie between.", "The hybrid's gaps of these glasses can miss those of real films by about 2 eV either way. Silica's is 9.9 eV against a measured 8.9 (Afanas'ev and Stesmans, 2000)."], "percent_of_stacks_with_a_gap": 100.0, "channel_gap_ev": 1.231, "values": {"electron_barrier_ev": 1.793, "hole_barrier_ev": 2.772, "insulator_gap_ev": 5.797, "density_g_cm3": 7.466, "optical_permittivity": 4.256}, "standard_errors_of_sampling": {"electron_barrier_ev": 0.153, "hole_barrier_ev": 0.112, "insulator_gap_ev": 0.108, "density_g_cm3": 0.045, "optical_permittivity": 0.032}, "standard_deviation_between_stacks_ev": 0.29, "with_the_glass_edges_from": {"r2scan": {"electron_barrier_ev": 1.19, "hole_barrier_ev": 1.868}, "hse06": {"electron_barrier_ev": 1.58, "hole_barrier_ev": 2.567}, "dielectric_dependent_pbe0_at_rest": {"electron_barrier_ev": 1.892, "hole_barrier_ev": 2.884}}, "partly_crystallised_but_counted_with_the_rest": {"stacks": "0 of 10", "cells_of_the_glass": "0 of 6"}, "definitions": "The barrier for holes is the channel's valence edge less the insulator's, and that for electrons is the insulator's conduction edge less the channel's. By our own rule, the glass's valence edge passes over one filled level for every 20 anions, which in oxides usually puts it 0.2 to 0.7 eV under the highest, and with nitrogen can put it further. Its conduction edge passes over up to as many empty levels that are spread over fewer than ten atoms.", "run_times": ["r²SCAN and HSE06 on the channel's crystal in our DFT code (8 atoms): 46 s on 16 vCPUs (Intel Xeon).", "melt, quench and vibrations of the glass with PET-MAD, 6 runs (99 atoms): 1,323 to 3,395 s each on 4 vCPUs (AMD EPYC, Intel Xeon).", "r²SCAN relaxation of the glass in our DFT code, 6 runs (99 atoms): 97 to 280 s each on 16 vCPUs (AMD EPYC, Intel Xeon).", "levels of the glass in our DFT code, once with HSE06 and twice with dielectric-dependent PBE0, 6 runs (99 atoms): 339 to 911 s each on 16 vCPUs (AMD EPYC, Intel Xeon).", "melt and quench of the insulator on the channel with PET-MAD, 10 runs (226 atoms): 552 to 1,544 s each on 16 vCPUs (AMD EPYC, Intel Xeon).", "r²SCAN relaxation of the stack in our DFT code, 10 runs (226 atoms): 315 to 813 s each on 16 vCPUs (AMD EPYC, Intel Xeon)."]}